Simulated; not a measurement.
{"formula": "RbSn2Br5", "space_group": "I4/mcm", "property": "the gap in a hybrid whose exact exchange follows the crystal's screening at every distance", "method": {"name": "a range-separated dielectric-dependent hybrid, starting from the crystal as relaxed in r²SCAN+rVV10", "program": "dft", "run_in": "DD-RSH-CAM with spin–orbit coupling", "in_general": "DD-RSH-CAM (Chen et al., 2018, Phys. Rev. Materials 2, 073803) has full exact exchange at short range, and at long range a share 1/ε∞, by r²SCAN. Elements beyond Ni bring spin–orbit coupling, except beside some lanthanides. Zero-point motion is omitted. On 37 semiconductors without O or Cu, at measured cells, its mean error was 0.16 eV, and plain HSE06's 0.22. Many oxides' gaps are 0.5 to 1 eV too wide. The DFT code gives the permittivity, the screening and the levels. Our own scripts fit the range, and find the band edges, taking levels between the k-mesh's points from a like hybrid of shorter range."}, "values": {"band_gap_by_DD-RSH-CAM_in_eV": 3.66, "excess_of_the_least_direct_gap_over_the_band_gap_by_DD-RSH-CAM_in_eV": 0.19, "electronic_permittivity_by_r²SCAN": 4.65, "inverse_range_of_the_screening_in_Å⁻¹": 1.17}, "structure": {"cell": {"a": 8.355, "c": 14.604}, "sites": [["Rb", "4a", 0, 0, 0.25], ["Sn", "8h", 0.1777, 0.6777, 0], ["Br", "4c", 0, 0, 0], ["Br", "16l", 0.1605, 0.6605, 0.364]], "relaxed_in": "r²SCAN+rVV10", "starting_structure": "a calculated one from the Materials Project"}, "notes_on_the_results": {"notes": ["The DFT code calculated the crystal as relaxed in r²SCAN+rVV10, with no atom moved, and made its orbitals self-consistent in the dielectric-dependent hybrid DD-RSH-CAM. Here its share of exact exchange falls from 100% at short range to 21.5% at long range, and the rest is PBE's. The share is half way down when two electrons are 0.41 Å apart.", "The share at long range is the inverse of the electronic permittivity, which by perturbation theory in r²SCAN is 4.65, the mean of the principal values 3.82, 5.07 and 5.07.", "The inverse range, μ = 1.17 Å⁻¹, is fitted to the screening, as calculated at 1174 wavevectors in the random-phase approximation on r²SCAN's bands.", "Band gap in DD-RSH-CAM, with spin–orbit coupling: 3.66 eV, indirect, from a point near k = (0.29, 0.28, 0.99) to the zone-boundary point k = (0, 0, 1). The least direct gap is 3.85 eV, at the zone-boundary point k = (0, 0, 1). Without the coupling the band gap is 3.72 eV. The change that the coupling makes was found on a coarser k-mesh. Here k is in the reciprocal axes of the conventional cell."]}, "run_times": {"this_calculation": ["r²SCAN DFPT permittivity and Born charges with their ground state (16 atoms, 32 k-points, further k-points of its own for the field's response): 12 s on 16 vCPUs (AMD EPYC).", "RPA@r²SCAN dielectric matrix at one q-point with its ground state (16 atoms, 1 k-point, 2,126 empty bands, 100 eV screening cutoff): 1.8 min on 16 vCPUs (Intel Xeon).", "DD-RSH-CAM single point, 2 runs (16 atoms): 31 s (2×2×2 k-mesh) and 46 s (16 k-points) on 16 vCPUs (AMD EPYC).", "DD-RSH-CAM's screened stand-in single point with band energies, 2 runs (16 atoms): 70 s (2×2×2 k-mesh, bands at 3 k-points) and 2.1 min (16 k-points, bands at 4 k-points) on 16 vCPUs (Intel Xeon).", "r²SCAN+SOC single point with band energies (16 atoms, 16 k-points, with a search for the band edges over many further k-points): 31 s on 16 vCPUs (AMD EPYC).", "DD-RSH-CAM+SOC single point (16 atoms, 2×2×2 k-mesh): 4.6 min on 16 vCPUs (Intel Xeon).", "DD-RSH-CAM's screened stand-in+SOC single point with band energies (16 atoms, 2×2×2 k-mesh, bands at 3 k-points): 2.5 min on 32 vCPUs (AMD EPYC).", "Together these used 4.4 vCPU-hours."]}}